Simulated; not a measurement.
{"formula": "CsK3Cu2As2", "space_group": "Pm", "property": "effective masses", "method": {"name": "r²SCAN+rVV10 without spin–orbit coupling or phonons, as the bare bands' conductivity masses, averaged over each edge's carriers at 300 K", "program": "The DFT code and BoltzTraP2 26.3.1", "known_error": "We have no test on bands as narrow as its holes', whose masses depend strongly on the functional, and whose real carriers often hop as small polarons, while in our tests the electrons' masses of 12 semiconductors were 8% off HSE06's."}, "notes": ["A carrier's mass is the harmonic mean over directions.", "The distance to the next band is the least at one k-point, among the states within 0.1 eV of the edge."], "caution": "The crystal's structure or ground state is in some doubt; see the notes after the results.", "values": {"electron_mass_mₑ": 0.38, "electron_masses_by_direction_mₑ": {"along b": 0.23, "at 9° from a": 0.56, "at 9° from the normal to the ab plane": 0.61}, "electron_density_of_states_mass_mₑ": 0.41, "effective_density_of_conduction_states_at_300_K_per_cm3": 6.5e+18, "conduction_bottom_at": "Γ", "distance_to_the_next_conduction_band_eV": 0.63, "hole_mass_mₑ": 4.5, "hole_masses_by_direction_mₑ": {"at 5° from a": 3.1, "along b": 3.4, "at 5° from the normal to the ab plane": 17}, "hole_density_of_states_mass_mₑ": 6.3, "effective_density_of_valence_states_at_300_K_per_cm3": 4e+20, "valence_top_at": "Γ", "distance_to_the_next_valence_band_eV": 0.29}, "structure": {"cell": {"a": 6.006, "b": 5.873, "c": 6.871, "beta": 107.89}, "sites": [["Cs", "1a", 0, 0, 0], ["K", "1a", 0.3549, 0, 0.6817], ["K", "1b", 0.1078, 0.5, 0.3442], ["K", "1b", 0.7635, 0.5, 0.6689], ["Cu", "2c", 0.5636, 0.2581, 0.1833], ["As", "1a", 0.7622, 0, 0.4319], ["As", "1b", 0.3547, 0.5, 0.9257]], "relaxed_in": "r²SCAN+rVV10", "starting_structure": "a calculated one from the Open Quantum Materials Database"}, "ground_state": {"method": "r²SCAN+rVV10", "program": "dft", "energy_above_hull_meV_per_atom": 16, "magnetic_order": "none"}, "notes_on_the_results": {"notes": ["The remaining notes are on the crystal's structure and ground state.", "The crystal's relaxation moved far from the starting structure.", "At its size, the gap in r²SCAN+rVV10 is typically 20 to 40% too narrow, by our tests, and can be under half the real one."]}, "run_times": {"this_property": ["r²SCAN+rVV10 single point with band energies, 5 runs (8 atoms, 40 k-points): from 9 s (bands at 320 k-points) to 16 s (bands at 77 k-points) on 16 vCPUs, summing to 61 s.", "BoltzTraP2, band interpolation and Boltzmann transport (8 atoms, 4 bands, 586 irreducible k-points): 6 s on 4 vCPUs (AMD EPYC).", "Together these used 17 vCPU-minutes."]}}